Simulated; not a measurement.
{"formula": "La2GaN3", "space_group": "C2/c", "property": "point defect", "of": {"defect": "Cr on Ga's site"}, "method": {"name": "r²SCAN supercell at one k-point, searched from several starting structures in PBEsol, corrected for its size, and set against HSE06's band edges", "program": "VASP 6.6.1, with our DFT code for the band edges and the permittivity, and pydefect 0.10.1 for the correction", "known_error": "Twenty-nine levels of Ti to Cu, nearly all in tetrahedral semiconductors, were 0.2 eV from measured ones on average, but both in gaps of over 3.5 eV were 0.8 too high; formation energies were 0.5 eV off for Schottky and Frenkel pairs, nearly all in halides, and a like calculation of neutral oxygen vacancies was 0.8 eV off."}, "notes": ["Charges from +3 to −3 were calculated, in a supercell of 72 atoms whose images lie 10.2 Å apart. There, at one mean-value k-point, away from Γ, VASP relaxed 38 defect structures with PBEsol, and then, with r²SCAN, the best at each charge that the defect held. A relaxation stops, often at its first step in the second functional, once it is predicted to gain under 4 meV more in the first or 8 meV in the second, and that gain is counted. One that runs out of steps may have up to 50 meV left. The size correction (after Kumagai and Oba) uses a static permittivity of 35 to 42 by axis.", "The remaining notes are on the crystal's structure and ground state.", "The gap in r²SCAN is typically 20 to 30% too narrow, by our tests."], "caution": "Some of these results are doubtful; see the notes after them.", "values": {"host_band_gap_eV": 2.63, "stable_charges": [3, 2, 1, 0, -2, -3], "further_charges_may_be_stable": true, "transition_levels": [{"charges": "+3/+2", "above_valence_band_eV": 1.42, "below_conduction_band_eV": 1.21}, {"charges": "+2/+1", "above_valence_band_eV": 1.55, "below_conduction_band_eV": 1.07}, {"charges": "+1/0", "above_valence_band_eV": 2.23, "below_conduction_band_eV": 0.39}, {"charges": "0/-2", "above_valence_band_eV": 2.36, "below_conduction_band_eV": 0.27}, {"charges": "-2/-3", "above_valence_band_eV": 2.56, "below_conduction_band_eV": 0.07}], "formation_energy_with_fermi_level_at_valence_band_top_eV": {"+3": -4.07, "+2": -2.65, "+1": -1.1, "0": 1.13, "-1": 3.51, "-2": 5.85, "-3": 8.41}, "formation_energy_with_fermi_level_in_mid_gap_eV": -0.13, "growth_for_these_energies": {"chemical_potentials_from_elements_at_0_K_eV": {"Cr": -1.48, "Ga": -0.48}, "in_equilibrium_with": ["solid LaN from our own calculations", "solid La₃CrN₅ from Alexandria", "solid LaGaN (structure by analogy)"]}, "unpaired_electrons": {"+3": 0, "+2": 1, "+1": 2, "0": 3, "-2": 5, "-3": 4}, "capture_of_a_carrier": {"charge_before": 2, "captures": "hole", "zero_phonon_line_eV": 1.41, "relaxation_energy_eV": 0.51, "mean_phonon_energy_meV": 75, "huang_rhys_factor": 6.8, "classical_barrier_to_nonradiative_capture_eV": 0.41, "emission_peak_if_radiative_eV": 0.91, "emission_width_at_300_K_eV": 0.48}}, "structure": {"cell": {"a": 5.714, "b": 10.932, "c": 11.993, "beta": 93.48}, "sites": [["La", "8f", 0.2391, 0.1053, 0.4252], ["La", "8f", 0.2395, 0.2068, 0.8491], ["Ga", "8f", 0.2308, 0.4985, 0.3372], ["N", "4e", 0, 0.5982, 0.25], ["N", "4e", 0, 0.9926, 0.25], ["N", "8f", 0.1741, 0.3229, 0.3703], ["N", "8f", 0.2176, 0.1005, 0.0286]], "relaxed_in": "r²SCAN", "starting_structure": "a calculated one from the Materials Project"}, "ground_state": {"method": "r²SCAN", "program": "our DFT code", "energy_above_hull_meV_per_atom": 0, "magnetic_order": "none"}, "notes_on_the_results": {"notes": ["Aligned by the mean electrostatic potential, HSE06's valence-band top lies 0.45 eV below r²SCAN's, and its conduction-band bottom 0.09 eV above r²SCAN's, whose gap is 2.08 eV with the supercell's settings. Unless it is said below, a deep level stays put while those edges move, so its depth changes by that edge's shift.", "The level (0/−2) takes more than one electron at once, but there the charge −1 lies 0.02 eV higher, so near that a negative U isn't shown.", "At a charge of +3, it has 4 N at 1.73 to 1.76 Å, where Ga had 4 N at 1.91 to 1.99 Å. At a charge of +2, with one unpaired electron and 84% of the atoms' spin on one Cr, it has 4 N at 1.77 to 1.81 Å, where Ga had 4 N at 1.91 to 1.99 Å. At a charge of +1, with two unpaired electrons and 86% of the atoms' spin on one Cr, it has 4 N at 1.80 to 1.87 Å, where Ga had 4 N at 1.91 to 1.99 Å. At a charge of 0, with three unpaired electrons and 80% of the atoms' spin on one Cr, it has 4 N at 1.85 to 1.93 Å, where Ga had 4 N at 1.91 to 1.99 Å. At a charge of −2, with five unpaired electrons and 76% of the atoms' spin on one Cr, it has 4 N at 2.04 to 2.10 Å, where Ga had 4 N at 1.91 to 1.99 Å.", "By these energies the crystal can't form from N₂ at 1000 K and 1 bar (−1.03 eV for N), so the growth that needs the least of that gas is taken, whether or not it is the best.", "At a charge of +2 the defect can capture a hole from the valence-band top, which frees 1.41 eV. The atoms then move, by 1.4 amu^½ Å in mass-weighted distance, and give 0.51 eV to phonons, so the emission peaks at 0.91 eV. Of that relaxation, 0.17 eV is the correction for the cell's size, mostly for the ions' polarisation beyond it. The motion and its forces are only those within the cell. By the forces that set off that motion, the phonons' mean energy is 75 meV, and so the Huang–Rhys factor is 6.8. That makes the band 0.46 eV wide at half its height in the cold, and 0.48 eV at 300 K. The two states' parabolas cross 0.41 eV up, which is the classical barrier to capture without light. Any error in HSE06's gap passes into these energies. Stiff modes rule the phonons' mean energy, so the Huang–Rhys factor is a lower bound. This isn't the light of a transition within Cr's own d or f shells, which wasn't calculated. In our tests in GaN, this method's emission peaks were 0.15 to 0.9 eV too low.", "Where Cr has a partly filled d or f shell, its levels are less sure, since r²SCAN misplaces such a shell. Much of the conduction-band bottom lies on La, whose 4f levels r²SCAN misplaces, so the defect's levels are less sure than usual. That near the conduction-band bottom, and at so high a charge, (0/−2) and (−2/−3) may not lie in the gap at all, given the error of the correction for the cell's size.", "With the Fermi level less than 1.36 eV above the valence-band top its energy is below zero, so it would form until it had pushed the Fermi level back.", "The level (−2/−3) lies inside r²SCAN's own conduction band, and would leave the gap if it moved with that edge to HSE06's. The charge +2 is stable by only 0.07 eV, which is within this method's error, so it may not be stable at all. Its structure at a charge of −3 isn't described here, and may differ by bonds that are broken or made. Only the nearest neighbours are listed, so longer bonds may be left out. HSE06 often makes so wide a gap too narrow, by a few tenths of an eV or, in the widest, by over 2 eV, so levels may lie further from one edge or both than is given, and one just inside the true gap may be missed. The edges' error also passes into the formation energies of charged states, and of those with a shallow or localised carrier."]}, "run_times": {"this_property": ["Our DFT code, r²SCAN single point (24 atoms, 30 k-points): 16 s on 4 vCPUs (AMD EPYC).", "Our DFT code, HSE06 single point with band energies (24 atoms, 30 k-points, bands at 3 k-points): 4.5 min on 16 vCPUs (AMD EPYC).", "Our DFT code, r²SCAN single point with band energies (24 atoms, 75 k-points, bands at 4 k-points): 12 s on 16 vCPUs (AMD EPYC).", "Our DFT code, r²SCAN DFPT Γ-point phonons, permittivity and Born charges with their ground state (24 atoms, 48 k-points, further k-points of its own for the field's response): 1.7 min on 16 vCPUs (AMD EPYC).", "pydefect, finite-size charge corrections, 42 runs: 1 to 3 s each on 4 vCPUs, summing to 89 s.", "Its runs, timed or not, include those on the perfect crystal, and any on an element, but not those behind its hull of competing phases."]}}